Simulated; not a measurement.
{"formula": "K2CaP2O6", "space_group": "C2/m", "property": "Bader charges", "method": {"name": "r²SCAN, with Bader's analysis of the density", "program": "our DFT code", "known_error": "In our tests on over 100 crystals, our DFT code's and VASP's mean charges of an element differed by 0.01 e in the median, and by about 0.3 e at most, in perchlorates, where our DFT code's match a calculation with all the electrons."}, "notes": ["A Bader charge is not an oxidation state: in a salt it's usually smaller, and in an alloy it also counts how the atoms share the space.", "Our own script averages the atoms' charges, and gives any maximum of the density on a bond between two like atoms of a non-metal or metalloid to those atoms.", "The remaining notes are on the crystal's structure and ground state.", "The gap in r²SCAN is typically 20 to 30% too narrow, by our tests."], "structure": {"cell": {"a": 10.001, "b": 5.751, "c": 6.708, "beta": 122.58}, "sites": [["K", "4i", 0.2147, 0, 0.6943], ["Ca", "2a", 0, 0, 0], ["P", "4i", 0.4555, 0, 0.3116], ["O", "4i", 0.2742, 0, 0.1772], ["O", "8j", 0.0213, 0.2786, 0.2673]], "relaxed_in": "r²SCAN", "starting_structure": "a calculated one from the Alexandria database"}, "values": {"mean_charges_e": {"K": 0.87, "Ca": 1.66, "P": 3.03, "O": -1.58}, "mean_basin_volumes_Å3": {"K": 18.8, "Ca": 11.8, "P": 5.4, "O": 17.1}}, "ground_state": {"method": "r²SCAN", "program": "our DFT code", "energy_above_hull_meV_per_atom": 0, "magnetic_order": "none"}, "run_times": {"this_property": ["Our DFT code, r²SCAN single point with Bader charges (11 atoms, 280 k-points): 27 s on 4 vCPUs (Intel Xeon)."]}}